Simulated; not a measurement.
{"formula": "Mn3Si", "space_group": "Fm-3m", "property": "a calculation that gave no result", "of": {"calculation": "a search for hops corrected by DFT", "settings": {"ion": "Mn", "by": "vacancy", "directions": 1}}, "method": {"name": "a search for hops corrected by DFT, for the crystal as relaxed in r²SCAN", "program": "UPET 0.3.1, and the DFT code"}, "notes": ["The remaining notes are on the crystal's structure and ground state.", "A real form can lie above another if it is made at high pressure or temperature. DFT can also misrank two forms, as r²SCAN puts rutile above anatase, and hcp Co above bcc.", "r²SCAN can give a metal moments that are too large, or that the real one lacks, and can choose the wrong order.", "r²SCAN's large moments on Mn made several metals' volumes over 5% too large in our tests."], "caution": "The crystal's structure or ground state is in some doubt; see the notes after the results.", "structure": {"cell": {"a": 5.645}, "sites": [["Mn", "4a", 0, 0, 0], ["Mn", "8c", 0.25, 0.25, 0.25], ["Si", "4b", 0.5, 0.5, 0.5]], "relaxed_in": "r²SCAN", "starting_structure": "a measured one from the Crystallography Open Database"}, "ground_state": {"method": "r²SCAN", "program": "dft", "energy_above_hull_meV_per_atom": 80, "magnetic_order": "ferrimagnetic"}, "notes_on_the_results": {"notes": ["No barrier is given for Mn by vacancies, since DFT didn't settle the saddle in 10 steps from the learned potential's structure. The search ran in the learned potential PET-OMat, in a supercell of 64 atoms that repeats every 9.8 Å, with the crystal's lattice held. The vacancy is neutral, since the crystal is a metal. As the potential relaxes it, without DFT, the vacancy is lowest at Mn2. It is 0.74 eV higher at Mn1. Energies are counted from the vacancy's lowest form, and the potential's values, with the same correction for the cell's size, are in brackets. Those values and all of the potential's other figures below come from structures that the potential relaxed and DFT didn't. The vacancy's hop calculated in r²SCAN is one from Mn2 to Mn1, of 2.44 Å along ⟨111⟩, with its saddle at 1.33 eV (1.05). DFT's steps broke off before they had settled the saddle at 1.33 eV, so that energy is only the last step's, and is no result. The potential's own energies, on structures that it relaxed and DFT didn't, give 1.05 eV. Taken as they stand, DFT's give a path in all three directions at 1.33 eV, which includes +0.03 eV for the cell's size, from structures that the potential relaxed and DFT didn't. That figure comes from a run that broke down, so it is no result. For such a defect a potential can be much farther from DFT than for a simple ion in a salt. In the supercell the potential has 1.02 eV for the saddle that limits its own easiest path, and on the same structures, with no atom moved, a second potential, MACE-MPA-0, has 0.48 eV.", "The remaining notes are on the crystal's structure and ground state.", "The crystal lies 80 meV per atom above another structure of this formula, one from our own calculations in space group I4/mmm."]}, "run_times": {"this_calculation": ["The learned potential PET-OMat, relaxations and nudged elastic bands for a vacancy's hops, then single points of the smaller cell in MACE-MPA-0 (63 atoms, at least 1 path, minima and saddles relaxed again with 255 atoms): 1.9 min on 16 vCPUs (AMD EPYC).", "The learned potential PET-OMat, finite-difference Hessian to precondition DFT's steps, 2 runs (63 atoms): 35 to 37 s each on 4 vCPUs (AMD EPYC).", "r²SCAN single point, 14 runs (63 atoms, 5×5×5 k-mesh, spin-polarised): 1.9 to 13 min each on 16 vCPUs (AMD EPYC), summing to 81 min.", "Together these used 22 vCPU-hours."]}}